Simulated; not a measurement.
{"formula": "NaErS2", "space_group": "R-3m", "property": "point defect", "of": {"defect": "S vacancy"}, "method": {"name": "HSE06 supercell at one k-point, with the atoms held where r²SCAN left them after a search in PBEsol, and corrected for its size", "program": "VASP 6.6.1, with our DFT code for the band gap and the permittivities, and pydefect 0.10.1 for the correction", "known_error": "Seven anion vacancies' levels were 0.5 eV from measured ones on average."}, "notes": ["Charges from +2 to 0 were calculated, in a supercell of 48 atoms whose images lie 10.5 Å apart. There, at one mean-value k-point, away from Γ, VASP relaxed six defect structures with PBEsol, and then, with r²SCAN, the best at each charge that the defect held. A relaxation stops, often at its first step in the second functional, once it is predicted to gain under 4 meV more in the first or 8 meV in the second, and that gain is counted. One that runs out of steps may have up to 50 meV left. The size correction (after Kumagai and Oba) uses a static permittivity of 8.4 to 14.3 by axis.", "The remaining notes are on the crystal's structure and ground state.", "Er is calculated as trivalent, with its 4f electrons held in the core, so their moment and levels are left out. Its PAW file is pslibrary's, regenerated with an added f projector that was set by agreement with VASP.", "The gap in r²SCAN is usually too narrow, but the 4f levels that are left out, above all Pr's and Tb's, can really lie inside a wide gap, and make the real one narrower still."], "caution": "Some of these results are doubtful; see the notes after them.", "values": {"host_band_gap_eV": 3.25, "stable_charges": [2, 1, 0], "further_charges_may_be_stable": true, "transition_levels": [{"charges": "+2/+1", "above_valence_band_eV": 2.0, "below_conduction_band_eV": 1.25}, {"charges": "+1/0", "above_valence_band_eV": 2.78, "below_conduction_band_eV": 0.48}]}, "structure": {"cell": {"a": 3.931, "c": 19.821}, "sites": [["Na", "3a", 0, 0, 0], ["Er", "3b", 0, 0, 0.5], ["S", "6c", 0, 0, 0.2421]], "relaxed_in": "r²SCAN", "starting_structure": "a measured one from the Crystallography Open Database"}, "ground_state": {"method": "r²SCAN", "program": "our DFT code", "energy_above_hull_meV_per_atom": 0, "magnetic_order_without_4f_moments": "none"}, "notes_on_the_results": {"notes": ["VASP then ran HSE06 on three of the defect's structures and on the perfect cell, with the atoms held. Those are the states that were stable in r²SCAN or might become so, and the hybrid hasn't tested any other charge. The valence-band top is the perfect cell's highest level, moved by r²SCAN's step from its k-point to the true top, and the gap of 3.3 eV is HSE06's by our DFT code. The 4f electrons of Er are held in the core, so any band edge, level or trapping that they would bring is left out.", "As the Fermi level rises through the gap, the defect's charge goes from +2 to +1, then 0. (+2/+1) lies 2.00 eV above the valence-band top and 1.25 eV below the conduction-band bottom. (+1/0) lies 2.78 eV above the valence-band top and 0.48 eV below the conduction-band bottom. No negative state was found to be stable in the gap.", "Counting from the valence-band top, the study from r²SCAN's energies, in the same gap, has (+2/+1) at 1.93 eV; (+1/0) at 2.80 eV.", "At a charge of +2, its 3 nearest Er (at first 2.72 Å away) move about 0.3 Å outwards, and its 3 nearest Na (at first 2.90 Å away) move about 0.25 Å outwards. At a charge of +1, with one unpaired electron and 78% of the atoms' spin on three Er, its 3 nearest Er (at first 2.72 Å away) move about 0.1 Å outwards, and its 3 nearest Na (at first 2.90 Å away) move about 0.1 Å outwards. At a charge of 0, its 3 nearest Er (at first 2.72 Å away) move about 0.05 Å inwards, and its 3 nearest Na (at first 2.90 Å away) move about 0.05 Å inwards.", "No run was made at a negative charge, since the search stops where PBEsol shows no level of the defect's own for more electrons, so such a state isn't ruled out.", "HSE06 often makes so wide a gap too narrow, by a few tenths of an eV or, in the widest, by over 2 eV, so levels may lie further from one edge or both than is given, and one just inside the true gap may be missed.", "The remaining notes are on the crystal's structure and ground state.", "Learned potentials relaxed some other structures of this formula and put them higher, and DFT didn't calculate them, so one may still be lower."]}, "run_times": {"this_property": ["Our DFT code, r²SCAN single point (4 atoms, 108 k-points): 6 s on 4 vCPUs (Intel Xeon).", "Our DFT code, HSE06 single point with band energies (4 atoms, 108 k-points, bands at 1 k-point): 15 s on 16 vCPUs (Intel Xeon).", "Our DFT code, r²SCAN single point with band energies (4 atoms, 256 k-points, bands at 4 k-points): 7 s on 4 vCPUs (Intel Xeon).", "Our DFT code, r²SCAN DFPT Γ-point phonons, permittivity and Born charges with their ground state (4 atoms, 108 k-points, 256-point k-mesh for the field's response in a reduced basis, 400-point k-mesh for the sum of the electric susceptibility): 86 s on 4 vCPUs (AMD EPYC).", "pydefect, finite-size charge corrections, 8 runs: 2 to 3 s each on 4 vCPUs, summing to 19 s.", "Its runs, timed or not, include those on the perfect crystal, and the semilocal search for the defect's structures."]}}